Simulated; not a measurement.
{"formula": "AgAu4Ge", "space_group": "Amm2", "property": "Mössbauer parameters", "of": {"nucleus": "197Au"}, "method": {"name": "r²SCAN", "program": "dft", "known_error": "Those of linear gold(I) were 11 to 38% too small, and those of square-planar gold(III) up to 1.9 mm/s off, most of all where the measured one is near zero."}, "notes": ["Spin–orbit coupling is left out, which can move the gradients at and beside Au. In our tests it moved some heavy elements' by next to nothing, and Bi's in Bi₂Se₃ by over half."], "structure": {"cell": {"a": 4.831, "b": 2.886, "c": 15.179}, "sites": [["Ag", "2a", 0, 0, 0], ["Au", "2a", 0, 0, 0.333], ["Au", "2a", 0, 0, 0.6658], ["Au", "2b", 0.5, 0, 0.1098], ["Au", "2b", 0.5, 0, 0.4428], ["Ge", "2b", 0.5, 0, 0.7794]], "relaxed_in": "r²SCAN", "starting_structure": "a calculated one from the Alexandria database"}, "values": {"sites": {"Au1": {"isomer_shift_mm_per_s": null, "quadrupole_splitting_mm_per_s": 0.78, "Vzz_1e21_V_per_m2": 7.32, "asymmetry": 0.17, "Vzz_axis": "along a"}, "Au2": {"isomer_shift_mm_per_s": null, "quadrupole_splitting_mm_per_s": -0.61, "Vzz_1e21_V_per_m2": -5.24, "asymmetry": 0.76, "Vzz_axis": "along b (towards a neighbouring Au)"}, "Au3": {"isomer_shift_mm_per_s": null, "quadrupole_splitting_mm_per_s": 0.75, "Vzz_1e21_V_per_m2": 6.89, "asymmetry": 0.4, "Vzz_axis": "along c"}, "Au4": {"isomer_shift_mm_per_s": null, "quadrupole_splitting_mm_per_s": -0.28, "Vzz_1e21_V_per_m2": -2.54, "asymmetry": 0.37, "Vzz_axis": "along b (towards a neighbouring Au)"}}}, "ground_state": {"method": "r²SCAN", "program": "dft", "energy_above_hull_meV_per_atom": 103, "magnetic_order": "none"}, "notes_on_the_results": {"notes": ["The parameters are for atoms at rest. Velocities are for the γ ray of 77.3 keV. The splitting has the sign of eQVzz, for the ground level's tabulated quadrupole moment Q of +547 mb (Stone, IAEA, INDC(NDS)-0833, 2021). A site's number counts its element's sites in the structure's order.", "At Au1 the isomer shift comes out as +0.69 mm/s.", "At Au2 the isomer shift comes out as −0.08 mm/s.", "At Au3 the isomer shift comes out as −0.23 mm/s.", "At Au4 the isomer shift comes out as +0.51 mm/s.", "By Löwdin's projections in the DFT code, Au1's d orbitals hold 9.71 electrons, and dxy + dx²−y² − (dxz + dyz)/2 − dz² is +0.04, with z along the axis of Vzz; Au2's d orbitals hold 9.76 electrons, and dxy + dx²−y² − (dxz + dyz)/2 − dz² is −0.01, with z along the axis of Vzz; Au3's d orbitals hold 9.75 electrons, and dxy + dx²−y² − (dxz + dyz)/2 − dz² is +0.02, with z along the axis of Vzz. These counts move charge from anions to cations, so they compare only between sites with like neighbours, and to about 0.03 electron. A positive imbalance makes Vzz more positive, but uneven p orbitals, which aren't counted, often outweigh it.", "The isomer shift is against a source in Pt, from the density at the nucleus by a straight line that is fitted to the measured shifts of 12 sites. It misses those by nearly a fifth of their range, so the shift isn't given as a value."]}, "run_times": {"this_property": ["r²SCAN single point with electric field gradients (6 atoms, 3,840 k-points): 2.4 min on 4 vCPUs (Intel Xeon).", "r²SCAN single point with electric field gradients on a coarser k-mesh as a check (6 atoms, 1,800 k-points): 36 s on 4 vCPUs (Intel Xeon).", "r²SCAN single point (6 atoms, 800 k-points): 67 s on 4 vCPUs (Intel Xeon).", "Together these used 16 vCPU-minutes."]}}